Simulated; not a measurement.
{"property": "capture of carriers at a defect's level", "host": "monoclinic HfO₂", "formula": "HfO2", "space_group": "P2_1/c", "defect": "C on a site of O next to Lu on a site of Hf", "symbol": "C_O–Lu_Hf", "level": "(-2/-3)", "lies_on": "site 1 of O's 2 kinds (4 Hf at a mean 2.20 Å in the crystal)", "method": "Every value is calculated by DFT, and not measured, in our plane-wave PAW DFT code. Each is under its method's name: the screened hybrid HSE06; DD-r²SCAN, which is r²SCAN with a share of 1/ε∞ = 0.22 of unscreened exact exchange; the middle-range hybrid HISS; or plain r²SCAN, whose gap is too narrow. The cell has 144 sites, on r²SCAN's lattice, with one mean-value k-point and smooth cutoffs centred on 510 eV (HSE06 and HISS) and 540 eV (DD-r²SCAN and r²SCAN). Each charge's start came from a search of many sites, shapes and spins in r²SCAN and HSE06, on an earlier build. HSE06 relaxed those starts. To find two states that a downhill path joins, one charge's structure is then given the other charge and relaxed. Each method relaxed both states at those spins, and followed each along the line through the minima, with closed shells kept unpolarised. Lower electronic states were searched for at both minima's structures, and not at the other points. The points take a looser SCF tolerance than the default, which moved a test's energy by under 0.2 meV. Where the carrier leaves its orbital on the defect, the difference of the two curves is extended as a straight line. Levels have Kumagai and Oba's correction (Phys. Rev. B 89, 195205), and count from that method's own band edges. The ions beyond the cell are added, as a second vibration that a point charge displaces, to the relaxation energies, Huang–Rhys factors, light, barriers and cross-sections. Cross-sections follow Alkauskas, Yan and Van de Walle (Phys. Rev. B 90, 075202), on each method's anharmonic curves. All take HSE06's electron–phonon coupling with the bands within 26 meV of the edge, uncorrected for the cell's charge, and a point charge's Sommerfeld factor at HSE06's harmonic mean mass. That analysis is by our own code. There is no spin–orbit coupling, dispersion term, vibrational entropy or narrowing of the gap by vibrations.", "lab_check": {"result": "This kind missed most of the marks that were set before it was compared with measurements. Only its levels passed. The figures are HSE06's, mostly for Si, Ge and GaN, and no gate oxide or silicon nitride was checked.", "levels": "Passed in HSE06 and DD-r²SCAN, and missed in the other two. 55 of 57 were found, and missed by 0.13 eV on average (10% of the gap), and by up to 0.67. DD-r²SCAN's missed by 0.13, HISS's by 0.18 and r²SCAN's by 0.28. Differences within a host missed by 0.14 eV, which is 90% of their mean size, though those over 0.2 eV had the right sign in 93% of pairs. The only three in oxides (Ga₂O₃ and ZnO) were all about 0.4 eV too shallow (34 to 71% of their depth). HSE06's gaps of GaN and AlN are 8% too narrow, and the other hybrids' 5 to 16% too wide. Oxides' gaps may be further off.", "relaxation_energies": "Missed. 20 were too large by 0.17 eV on average (53% of the measured mean), as an offset and not a factor, and the other hybrids' were larger still. In GaN about 0.07 eV of that comes from how the measured ones are defined. Changes within a host were good to 28%, and those over 0.1 eV had the right sign in 96% of pairs. Ten phonon energies were 37% too low, largely as they leave out the ions beyond the cell.", "light": "Missed. All 16 energies were too low, by 0.45 eV on average (17%; DD-r²SCAN's missed by 12% and HISS's by 11%) and by up to 1.3 in ZnO, though changes over 0.2 eV within a host all had the right sign. Ten widths in GaN were within 11% on average, but their order was unreliable.", "cross_sections": "Missed badly. 30 of 44 got a value. The 16 that release under three times their relaxation energy were off by a median factor of 10, and by up to 10⁵. The other 14 were off by a median factor of about 6,000, and by up to 10¹⁰ or more, nearly all too low, as were all 7 at attractive centres.", "barriers": "Missed. The cross-sections' own had a value for only 11, which missed by 0.02 eV on average, or as much as their size. Of the 16 classical barriers on the curves, 8 were under 0.1 eV, and the rest were 0.12 to 2.3 eV. So a high barrier or a small cross-section here doesn't show that the real capture is slow."}, "known_error": "A random sample, of 69 levels of 25 defects, was repeated in HSE06 in a cell about twice as large, at one k-point. In gaps over 2 eV the levels moved by 0.3% of the gap on average, the relaxation energies by 1.5% of their mean and the barriers by 5% of theirs. In narrower gaps those were 1.3%, 7% and 27%, the last mostly in a few cases. Cross-sections typically moved under twofold, but at worst by over 10⁵ (in Ge). By the later, fuller set of those repeats, about one in nine distances between the minima, and one in seven Huang–Rhys factors, moved by 10% or more. Searching 26 crossings in all coordinates changed their barriers by about 20% of their mean, and lowered 5 by over 0.1 eV. In a small cell, VASP's HSE06 repeated 172 sums of the two relaxation energies to 0.3% of their mean in the wider gaps, and to 0.5% in the narrower. In one more it ended in another electronic state, and was 55% higher. A barrier that rests on an extended curve is rough. Searching 61 defects again, with three times the random moves, found a lower state at 7 of their 183 stable charges (4%).", "definitions": "Q is the mass-weighted distance along the straight line from the higher charge's minimum (x = 0) to the lower's (x = 1). A charge's relaxation energy is its energy at the other's structure above its own minimum. Its phonon energy is from the cell's curvature along Q about that minimum, and its Huang–Rhys factor counts the phonons in its relaxation. A barrier on the curves is the least classical energy at which the two states meet, with the carrier at its band's edge. Tunnelling or a crossing off the line can make a real activation energy far lower, and a repulsive centre's field adds to it. Marcus's is (released − λ)²/4λ, for the mean relaxation energy λ, where the two are within twofold. A capture is inverted if it releases more than the final charge's relaxation energy. Light's energies are vertical ones, between the level and that band's edge. They're given where they lie in the gap and both charges keep the carrier on the defect, and don't show that it glows. A width is at half height, for a Gaussian. It takes one vibration along the line for all those in the cell, and so is narrower than they would give wherever soft and stiff ones both take part. A cross-section is for direct capture by many phonons alone, into one final structure, and is the coefficient over √(3kT/m), with the density-of-states mass. It leaves out capture through excited or hydrogen-like states, other vibrations, Auger capture and light, so a real one can be far larger. The carrier is taken to be in its band, though many oxides trap holes by themselves. A host's atom between the sites, with an empty site beside it, has sometimes just swung aside by about 1 Å, with its bonds whole. A small v is a vacancy.", "notes_with_values_in_HSE06_unless_they_name_another_method": ["In this host HSE06 traps a hole with no defect, about 0.11 eV from its band's edge. So a defect binds one only by as much as its level is deeper than that.", "Some of these results are doubtful; see the notes after them."], "band_gap_eV": {"HSE06": 5.72, "DD-r²SCAN": 6.58, "HISS": 6.58, "r²SCAN": 4.59}, "level_above_valence_band_eV": {"HSE06": 3.51, "DD-r²SCAN": 4.06, "HISS": 4.25, "r²SCAN": 2.77}, "distance_between_the_minima_u½Å": {"HSE06": 2.51, "DD-r²SCAN": 2.53, "HISS": 2.54, "r²SCAN": 2.45}, "longest_move_of_an_atom_Å": {"HSE06": 0.11, "DD-r²SCAN": 0.11, "HISS": 0.11, "r²SCAN": 0.1}, "part_of_each_relaxation_energy_from_ions_beyond_the_cell_eV": 0.28, "states": [{"charge": -2, "net_spin_μB": 1, "structure_in_HSE06": "One C lies on a 4-fold site of O, with 3 Hf at 2.13 to 2.22 Å, 1 Lu at 2.28 Å and 2 O at 2.63 to 2.65 Å. One Lu lies on a 7-fold site of Hf, with 6 O at 2.15 to 2.37 Å and 1 C at 2.28 Å. Those two atoms are 2.28 Å apart.", "relaxation_energy_eV": {"HSE06": 0.96, "DD-r²SCAN": 0.99, "HISS": 1.02, "r²SCAN": 0.9}, "phonon_energy_meV": {"HSE06": 30, "DD-r²SCAN": 30, "HISS": 31, "r²SCAN": 29}, "Huang_Rhys_factor": {"HSE06": 26.0, "DD-r²SCAN": 27.0, "HISS": 28.0, "r²SCAN": 25.0}}, {"charge": -3, "net_spin_μB": 0, "structure_in_HSE06": "One C lies on a 4-fold site of O, with 3 Hf at 2.06 to 2.11 Å and 1 Lu at 2.24 Å. One Lu lies on a 7-fold site of Hf, with 6 O at 2.16 to 2.36 Å and 1 C at 2.24 Å. Those two atoms are 2.24 Å apart.", "relaxation_energy_eV": {"HSE06": 0.96, "DD-r²SCAN": 0.99, "HISS": 1.02, "r²SCAN": 0.91}, "phonon_energy_meV": {"HSE06": 31, "DD-r²SCAN": 31, "HISS": 31, "r²SCAN": 30}, "Huang_Rhys_factor": {"HSE06": 26.0, "DD-r²SCAN": 26.0, "HISS": 27.0, "r²SCAN": 24.0}}], "electron_capture": {"reaction": "C_O–Lu_Hf(-2) + e⁻ → C_O–Lu_Hf(-3)", "centre": "repulsive", "energy_released_eV": {"HSE06": 2.21, "DD-r²SCAN": 2.52, "HISS": 2.33, "r²SCAN": 1.82}, "Marcus's_barrier_eV": {"HSE06": 0.41, "DD-r²SCAN": 0.59, "HISS": 0.42, "r²SCAN": 0.23}, "emitted_light_eV": {"HSE06": 1.25, "DD-r²SCAN": 1.53, "HISS": 1.31, "r²SCAN": 0.91}, "its_width_at_0_K_eV": {"HSE06": 0.49, "DD-r²SCAN": 0.5, "HISS": 0.5, "r²SCAN": 0.48}, "absorbed_light_that_frees_the_carrier_eV": {"HSE06": 3.17, "DD-r²SCAN": 3.51, "HISS": 3.35, "r²SCAN": 2.72}, "direct_multiphonon_cross_section_at_300_K_cm²": {"HSE06": 4e-23, "DD-r²SCAN": "under 1e-24", "HISS": 2.6e-23, "r²SCAN": 2.1e-21}, "in_HSE06": {"coupling_eV_per_u½Å": 0.013, "coupling_taken_at": "C_O–Lu_Hf(-3)", "Sommerfeld_factor_at_300_K": 0.00016, "coefficient_at_300_K_cm³_per_s": 3.8e-16, "cross_section_cm²": {"150 K": "under 1e-24", "450 K": 7.8e-22}, "its_activation_energy_near_300_K_eV": 0.18}}, "hole_capture": {"reaction": "C_O–Lu_Hf(-3) + h⁺ → C_O–Lu_Hf(-2)", "centre": "attractive", "energy_released_eV": {"HSE06": 3.51, "DD-r²SCAN": 4.06, "HISS": 4.25, "r²SCAN": 2.77}, "barrier_rests_on_an_extended_curve_in": "HSE06, DD-r²SCAN, HISS and r²SCAN", "barrier_on_the_curves_eV": {"DD-r²SCAN": "over 2.5", "HISS": "over 2.5"}, "Marcus's_barrier_eV": {"HSE06": 1.69, "DD-r²SCAN": 2.38, "HISS": "over 2.5", "r²SCAN": 0.96}, "emitted_light_eV": {"HSE06": 2.55, "DD-r²SCAN": 3.07, "HISS": 3.23, "r²SCAN": 1.87}, "its_width_at_0_K_eV": {"HSE06": 0.49, "DD-r²SCAN": 0.5, "HISS": 0.51, "r²SCAN": 0.48}, "absorbed_light_that_frees_the_carrier_eV": {"HSE06": 4.47, "DD-r²SCAN": 5.05, "HISS": 5.27, "r²SCAN": 3.67}, "doubts_on_the_cross_section": "In HSE06 the capture releases over three times its relaxation energy, where one vibration gives far too little, and other routes usually take over. An attractive centre often captures much faster through its hydrogen-like states.", "direct_multiphonon_cross_section_at_300_K_cm²": {"HSE06": "under 1e-24", "DD-r²SCAN": "under 1e-24", "HISS": "under 1e-24", "r²SCAN": 5.6e-23}, "in_HSE06": {"coupling_eV_per_u½Å": 0.0064, "coupling_taken_at": "C_O–Lu_Hf(-2)", "Sommerfeld_factor_at_300_K": 45.0}}, "agreement_between_methods": {"the_level_lies": {"in the gap's upper half": "HSE06, DD-r²SCAN, HISS and r²SCAN"}, "the_lower_barrier_on_the_curves_is": {"the electron's": "HSE06, DD-r²SCAN, HISS and r²SCAN"}, "the_electron's_capture_is": {"inverted": "HSE06, DD-r²SCAN, HISS and r²SCAN"}, "the_hole's_capture_is": {"inverted": "HSE06, DD-r²SCAN, HISS and r²SCAN"}, "range_of_λ_among_the_hybrids_as_percent_of_its_mean": 6}, "atoms_in_HSE06": {"orbital_that_takes_the_carrier": "By Löwdin's projections at x = 0.5 and one k-point, which can make like atoms differ, it has 53% on C1 (mostly p), 9% on Hf3 (mostly d), 7% on Lu1 (mostly d), 7% on Hf1 (mostly d) and 6% on Hf2 (mostly d), and 1% on the half of the atoms that is furthest from the defect.", "bonds_and_near_distances_that_change_most_Å_from_-2_to_-3": ["Hf3–C1 2.217 → 2.113", "Hf2–C1 2.182 → 2.086", "Hf2–O11 2.112 → 2.200", "Hf1–O10 2.191 → 2.270", "Hf1–C1 2.131 → 2.063", "Hf3–O9 2.094 → 2.162"], "columns": "atom | place at x = 0, in Å from the defect's middle | move to x = 1, in Å | moments at x = 0 and 1, in μB | Bader charges likewise", "nearest_atoms": ["C1 | 0.85 0.58 -0.50 | -0.05 0.01 -0.03 | 0.55 0.00 | -1.62 -1.98", "Lu1 | -0.85 -0.58 0.50 | 0.03 0.01 0.01 | 0.10 0.00 | 2.17 2.15", "Hf1 | 1.37 2.02 0.99 | -0.03 -0.07 -0.07 | 0.05 0.00 | 2.63 2.58", "O1 | -2.06 0.98 1.31 | -0.01 -0.01 0.01 | 0.00 0.00 | -1.36 -1.36", "O2 | -2.67 -1.70 0.22 | 0.00 -0.01 -0.01 | 0.01 0.00 | -1.36 -1.36", "Hf2 | 1.80 -1.00 -1.66 | -0.04 0.08 0.06 | 0.04 0.00 | 2.67 2.60", "Hf3 | -0.41 1.54 -2.05 | 0.06 -0.01 0.02 | 0.09 0.00 | 2.65 2.59", "O3 | -1.71 0.12 -1.45 | -0.01 0.02 0.00 | 0.00 0.00 | -1.36 -1.36", "O4 | -0.14 -2.12 2.00 | 0.01 -0.01 0.01 | 0.00 0.00 | -1.41 -1.41", "O5 | 0.31 -2.22 -0.69 | -0.01 -0.03 0.02 | 0.01 0.00 | -1.41 -1.41", "O6 | 0.33 0.50 2.25 | -0.01 0.00 0.03 | 0.02 0.00 | -1.41 -1.41", "O7 | 0.22 3.13 -0.68 | -0.04 0.07 -0.01 | 0.03 0.00 | -1.40 -1.41", "O8 | 1.18 0.46 -3.13 | 0.02 -0.01 -0.07 | 0.03 0.00 | -1.41 -1.41", "O9 | -2.14 2.68 -2.36 | 0.00 0.01 0.00 | 0.01 0.00 | -1.36 -1.37", "O10 | 2.14 2.67 2.93 | 0.00 0.00 -0.01 | 0.00 0.00 | -1.37 -1.36", "O11 | 3.00 -2.59 -2.38 | -0.01 0.01 0.00 | 0.00 0.00 | -1.37 -1.37"]}, "curves_in_HSE06": {"columns": "x | Q in u½Å | the cell's energy in eV above its own minimum, of C_O–Lu_Hf(-2) | of C_O–Lu_Hf(-3). Brackets mark a point that the curve leaves out, as one charge's electrons are changing their state there or before it, and a dash one that wasn't obtained.", "points": ["-2.01 | -5.05 | 2.597 | 5.569", "-1.47 | -3.69 | 1.397 | 3.870", "-0.96 | -2.40 | 0.597 | 2.489", "-0.46 | -1.15 | 0.138 | 1.412", "0.00 | 0.00 | 0.000 | 0.677", "0.25 | 0.63 | 0.042 | 0.385", "0.50 | 1.26 | 0.167 | 0.173", "0.75 | 1.88 | 0.377 | 0.044", "1.00 | 2.51 | 0.673 | 0.000", "1.45 | 3.64 | 1.420 | 0.145", "1.91 | 4.80 | (2.454) | 0.607", "2.37 | 5.96 | – | 1.408", "2.85 | 7.16 | – | 2.608"]}, "host_crystal": {"primitive_cell_Å": ["5.1136 0.0000 -0.0068", "0.0000 5.1816 0.0000", "-0.8647 0.0000 5.2237"], "supercell_matrix": [[-1, 2, -1], [1, 2, 1], [2, -1, -1]], "nearest_image_Å": 12.4, "means_over_directions_in_r²SCAN": {"optical_permittivity": 4.55, "static_permittivity": 17.6, "mean_longitudinal_optical_phonon_meV": 83}, "masses_of_one_band_and_valley_in_HSE06": {"electron": {"density_of_states": 1.6, "harmonic_mean": 1.3}, "hole": {"density_of_states": 3.1, "harmonic_mean": 2.7}}}, "notes_on_the_results": {"notes_with_values_in_HSE06_unless_they_name_another_method": ["C_O–Lu_Hf(-2) is never the lowest charge (a negative U), by at least 0.03 eV: 0 and -3 are equal at 3.46 eV from the valence band's edge, though their lowest states and its own aren't all on one kind of site.", "This C_O–Lu_Hf(-3) lies 0.08 eV above the lowest that was found at that charge, and so is metastable. The level between the two charges' lowest states is at 3.43 eV from the valence band's edge.", "In the search for starts this pair at -2 and -3 lay above its separated parts at every Fermi level, so there it isn't bound, and would last only while they can't move."]}, "run_times": ["HSE06 relaxation and search for lower electronic states in our DFT code, 4 runs (144 atoms): 31 to 49 s each on one H100.", "HSE06 in our DFT code: both charges' relaxations, the points of both curves, and the searches for lower electronic states (144 atoms): 311 s on one H100.", "HSE06 relaxation of the perfect supercell, and band edges in the primitive cell, in our DFT code (144 atoms): 19 s on one H200.", "HSE06 electron–phonon couplings with the band edges in our DFT code (144 atoms): 190 s on one H100.", "DD-r²SCAN in our DFT code: both charges' relaxations, the points of both curves, and the searches for lower electronic states (144 atoms): 340 s on one H100.", "DD-r²SCAN relaxation of the perfect supercell, and band edges in the primitive cell, in our DFT code (144 atoms): 17 s on one H200.", "HISS in our DFT code: both charges' relaxations, the points of both curves, and the searches for lower electronic states (144 atoms): 382 s on one H100.", "HISS relaxation of the perfect supercell, and band edges in the primitive cell, in our DFT code (144 atoms): 49 s on one H200.", "r²SCAN in our DFT code: both charges' relaxations, the points of both curves, and the searches for lower electronic states (144 atoms): 1,208 s on 32 vCPUs (Intel Xeon 6975P-C).", "r²SCAN relaxation of the perfect supercell, and band edges in the primitive cell, in our DFT code (144 atoms): 20 s on 32 vCPUs (AMD EPYC)."]}